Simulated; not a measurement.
{"formula": "ZnSiSb2", "space_group": "I-42d", "property": "point defect", "of": {"defect": "interstitial H"}, "method": {"name": "r²SCAN+rVV10 supercell at one k-point, searched from several starting structures in PBEsol, corrected for its size, and set against HSE06's band edges", "program": "VASP 6.6.1, with our DFT code for the band edges and the permittivity, and pydefect 0.10.1 for the correction", "known_error": "Hydrogen's levels were 0.07 eV from measured ones on average in eight semiconductors; formation energies were 0.5 eV off for Schottky and Frenkel pairs, nearly all in halides, and a like calculation of neutral oxygen vacancies was 0.8 eV off."}, "notes": ["Charges from +1 to −1 were calculated, in a supercell of 48 atoms whose images lie 11.2 Å apart. There, at one mean-value k-point, away from Γ, VASP relaxed ten defect structures with PBEsol, and then, with r²SCAN+rVV10, the best at each charge that the defect held. A relaxation stops, often at its first step in the second functional, once it is predicted to gain under 4 meV more in the first or 8 meV in the second, and that gain is counted. One that runs out of steps may have up to 50 meV left. The size correction (after Kumagai and Oba) uses a static permittivity of 14.8 to 15.1 by axis.", "H₂ is taken as no richer than at 1000 K and 1 bar, and all else is at 0 K.", "Only its likeliest places were calculated, so a lower one may have been missed. Only the nearest neighbours are listed, so longer bonds may be left out.", "The remaining notes are on the crystal's structure and ground state.", "Without spin–orbit coupling, a narrow gap in r²SCAN+rVV10 of a compound of Sb, Te, Hg or Tl can be too wide as well as too narrow.", "With spin–orbit coupling a gap in r²SCAN+rVV10 is usually too narrow, so it needn't be nearer the real one than the gap without."], "structure": {"cell": {"a": 6.038, "c": 11.898}, "sites": [["Zn", "4a", 0, 0, 0], ["Si", "4b", 0, 0, 0.5], ["Sb", "8d", 0.2541, 0.25, 0.125]], "relaxed_in": "r²SCAN+rVV10", "starting_structure": "a calculated one from the Alexandria database"}, "values": {"host_band_gap_eV": 1.18, "stable_charges": [1, -1], "transition_levels": [{"charges": "+1/-1", "above_valence_band_eV": 0.25, "below_conduction_band_eV": 0.92}], "formation_energy_with_fermi_level_at_valence_band_top_eV": {"+1": 1.5, "-1": 2.0}, "formation_energy_with_fermi_level_in_mid_gap_eV": 1.42, "growth_for_these_energies": {"favours_the_defect": "most", "chemical_potentials_from_elements_at_0_K_eV": {"H": -0.71}, "in_equilibrium_with": ["H₂ gas at 1000 K and 1 bar"]}}, "ground_state": {"method": "r²SCAN+rVV10", "program": "our DFT code", "energy_above_hull_meV_per_atom": 40, "magnetic_order": "none"}, "notes_on_the_results": {"notes": ["Aligned by the mean electrostatic potential, HSE06's valence-band top lies 0.19 eV below r²SCAN+rVV10's, and its conduction-band bottom 0.16 eV above r²SCAN+rVV10's, whose gap is 0.83 eV with the supercell's settings. These values leave out spin–orbit coupling, which narrows the ground state's gap by 0.19 eV. Unless it is said below, a deep level stays put while those edges move, so its depth changes by that edge's shift.", "The level (+1/−1) takes more than one electron at once (negative U), and there the charge 0 lies 0.24 eV higher by a hydrogen-like estimate.", "At a charge of +1, it has 1 Sb at 1.74 Å and 1 Zn at 1.80 Å. At a charge of −1, it has 1 Si at 1.50 Å, and one Si atom has moved 0.8 Å towards it."]}, "run_times": {"this_property": ["Our DFT code, r²SCAN single point, 2 runs (8 atoms): 7 s (75 k-points) and 12 s (200 k-points) on 4 vCPUs (AMD EPYC).", "Our DFT code, r²SCAN single point with band energies, 2 runs (8 atoms, 5×5×5 k-mesh): 12 s (bands at 24 k-points) and 17 s (bands at 70 k-points) on 4 vCPUs (AMD EPYC).", "Our DFT code, HSE06 single point with band energies (8 atoms, 75 k-points, bands at 5 k-points): 73 s on 16 vCPUs (Intel Xeon).", "Our DFT code, r²SCAN single point with band energies (8 atoms, 5×5×5 k-mesh, bands at 4 k-points): 13 s on 4 vCPUs (Intel Xeon).", "Our DFT code, r²SCAN DFPT Γ-point phonons, permittivity and Born charges with their ground state (8 atoms, 5×5×5 k-mesh, 9×9×9 k-mesh for the density and further k-points of its own for the field's response): 2.8 min on 16 vCPUs (Intel Xeon).", "pydefect, finite-size charge corrections, 10 runs: 2 to 3 s each on 4 vCPUs (AMD EPYC), summing to 24 s.", "Its runs, timed or not, include those on the perfect crystal, and any on an element, but not those behind its hull of competing phases."]}}